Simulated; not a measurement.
{"series": "Core levels after adsorption of CF3 on the close-packed faces of bare metals", "what_changes": "the metal", "about": "These values are gathered from the members' own records, and the series may have further members that aren't given here. A pair of members is compared in the methods that have both. The methods disagree on it if two put it in opposite orders, each by more than any stated margin, and it's otherwise too close to tell if one is within that margin. Signs are counted likewise. A percentage is null where the mean size is within the margin. Agreement between methods doesn't show that they're right.", "quantities": [{"quantity": "C 1s binding energy from the Fermi level, in eV", "methods_and_checks": ["Plane-wave PAW DFT in VASP 6.6.1, as the difference of total energies with and without a core hole, corrected on a surface for the hole's periodic images. Each functional takes the same structure, which r²SCAN+rVV10 in our DFT code relaxed, mostly from a learned potential's proposal. Each element's binding energies are tied to one measured line, so the functionals' agreement on their size shows little, and it's their changes between members that test them. The runs have a frozen core, and on our test molecules r²SCAN's 2p shifts of Al, Si, P and S were on average 6 to 7% larger than all-electron PySCF's, by up to 0.6 eV, and some metals' were off by as large a share or more. A small shift whose initial- and final-state parts nearly cancel can be off by a larger one. A member with unlike atoms of an element gives the sort that its note names. Unless the quantity names an element, that atom can be of another element from one member to the next, as the one that binds comes first. Outside metals each face has its own zero, its vacuum level, so a change of binding energy between faces includes that of their potentials, and spectra wouldn't show it as it stands. Members can differ in their site and coverage, and their own records have the known errors."], "members": [{"member": "bare Cu(111)", "note": "1s of C in CF3, bonded to 3 F, and to Cu of the surface; its sort is unchecked against measurements", "r²SCAN": 289.05, "RPBE": 288.93, "PBEsol": 289.04}, {"member": "bare Mo(110)", "note": "1s of C in CF3, bonded to 3 F, and to Mo of the surface; its sort is unchecked against measurements", "r²SCAN": 289.75, "RPBE": 289.54, "PBEsol": 289.67}, {"member": "bare Ru(0001)", "note": "1s of C in CF3, bonded to 3 F, and to Ru of the surface; its sort is unchecked against measurements", "r²SCAN": 289.49, "RPBE": 289.33, "PBEsol": 289.44}, {"member": "bare Rh(111)", "note": "1s of C in CF3, bonded to 3 F, and to Rh of the surface; its sort is unchecked against measurements", "r²SCAN": 289.23, "RPBE": 289.08, "PBEsol": 289.17}, {"member": "bare Ir(111)", "note": "1s of C in CF3, bonded to 3 F, and to Ir of the surface; its sort is unchecked against measurements", "r²SCAN": 289.28, "RPBE": 289.14, "PBEsol": 289.25}], "agreement": {"margin": 0.1, "all methods": {"on_each_member's_sign": {"agree": 5, "disagree": 0}, "on_each_pair's_order": {"agree": 9, "disagree": 0, "too_close_to_tell": 1}}, "RPBE against r²SCAN": {"on_each_member's_sign": {"agree": 5, "disagree": 0}, "on_each_pair's_order": {"agree": 9, "disagree": 0, "too_close_to_tell": 1}, "mean_difference": -0.156, "mean_absolute_difference_as_percent_of_the_mean_size": 0.1, "mean_absolute_difference_in_changes_between_members_as_percent_of_their_mean_size": 12.0}, "PBEsol against r²SCAN": {"on_each_member's_sign": {"agree": 5, "disagree": 0}, "on_each_pair's_order": {"agree": 9, "disagree": 0, "too_close_to_tell": 1}, "mean_difference": -0.046, "mean_absolute_difference_as_percent_of_the_mean_size": 0.0, "mean_absolute_difference_in_changes_between_members_as_percent_of_their_mean_size": 10.2}}}, {"quantity": "F 1s binding energy from the Fermi level, in eV", "methods_and_checks": ["Plane-wave PAW DFT in VASP 6.6.1, as the difference of total energies with and without a core hole, corrected on a surface for the hole's periodic images. Each functional takes the same structure, which r²SCAN+rVV10 in our DFT code relaxed, mostly from a learned potential's proposal. Each element's binding energies are tied to one measured line, so the functionals' agreement on their size shows little, and it's their changes between members that test them. The runs have a frozen core, and on our test molecules r²SCAN's 2p shifts of Al, Si, P and S were on average 6 to 7% larger than all-electron PySCF's, by up to 0.6 eV, and some metals' were off by as large a share or more. A small shift whose initial- and final-state parts nearly cancel can be off by a larger one. A member with unlike atoms of an element gives the sort that its note names. Unless the quantity names an element, that atom can be of another element from one member to the next, as the one that binds comes first. Outside metals each face has its own zero, its vacuum level, so a change of binding energy between faces includes that of their potentials, and spectra wouldn't show it as it stands. Members can differ in their site and coverage, and their own records have the known errors."], "members": [{"member": "bare Cu(111)", "note": "1s of F in CF3, bonded to C; its sort is unchecked against measurements", "r²SCAN": 685.86, "RPBE": 685.87, "PBEsol": 685.88}, {"member": "bare Mo(110)", "note": "1s of F in CF3, bonded to C, and to Mo of the surface; its sort is unchecked against measurements", "r²SCAN": 686.36, "RPBE": 686.27, "PBEsol": 686.34}, {"member": "bare Ru(0001)", "note": "1s of F in CF3, bonded to C; its sort is unchecked against measurements", "r²SCAN": 685.86, "RPBE": 685.78, "PBEsol": 685.82}, {"member": "bare Rh(111)", "note": "1s of F in CF3, bonded to C; its sort is unchecked against measurements", "r²SCAN": 685.73, "RPBE": 685.7, "PBEsol": 685.68}, {"member": "bare Ir(111)", "note": "1s of F in CF3, bonded to C; its sort is unchecked against measurements", "r²SCAN": 685.55, "RPBE": 685.55, "PBEsol": 685.57}], "agreement": {"margin": 0.1, "all methods": {"on_each_member's_sign": {"agree": 5, "disagree": 0}, "on_each_pair's_order": {"agree": 8, "disagree": 0, "too_close_to_tell": 2}}, "RPBE against r²SCAN": {"on_each_member's_sign": {"agree": 5, "disagree": 0}, "on_each_pair's_order": {"agree": 8, "disagree": 0, "too_close_to_tell": 2}, "mean_difference": -0.038, "mean_absolute_difference_as_percent_of_the_mean_size": 0.0, "mean_absolute_difference_in_changes_between_members_as_percent_of_their_mean_size": 16.0}, "PBEsol against r²SCAN": {"on_each_member's_sign": {"agree": 5, "disagree": 0}, "on_each_pair's_order": {"agree": 9, "disagree": 0, "too_close_to_tell": 1}, "mean_difference": -0.014, "mean_absolute_difference_as_percent_of_the_mean_size": 0.0, "mean_absolute_difference_in_changes_between_members_as_percent_of_their_mean_size": 11.4}}}, {"quantity": "shift from the substrate's own line, of a surface atom that the species has changed, in eV", "methods_and_checks": ["Plane-wave PAW DFT in VASP 6.6.1, as the difference of total energies with and without a core hole, corrected on a surface for the hole's periodic images. Each functional takes the same structure, which r²SCAN+rVV10 in our DFT code relaxed, mostly from a learned potential's proposal. Each element's binding energies are tied to one measured line, so the functionals' agreement on their size shows little, and it's their changes between members that test them. The runs have a frozen core, and on our test molecules r²SCAN's 2p shifts of Al, Si, P and S were on average 6 to 7% larger than all-electron PySCF's, by up to 0.6 eV, and some metals' were off by as large a share or more. A small shift whose initial- and final-state parts nearly cancel can be off by a larger one. A member with unlike atoms of an element gives the sort that its note names. Unless the quantity names an element, that atom can be of another element from one member to the next, as the one that binds comes first. Outside metals each face has its own zero, its vacuum level, so a change of binding energy between faces includes that of their potentials, and spectra wouldn't show it as it stands. Members can differ in their site and coverage, and their own records have the known errors."], "members": [{"member": "bare Cu(111)", "note": "2p3/2 of surface Cu bonded to 9 Cu, and to C of the species; its sort is unchecked against measurements", "r²SCAN": 0.15, "RPBE": 0.15, "PBEsol": 0.17}, {"member": "bare Mo(110)", "note": "3d5/2 of surface Mo bonded to 10 Mo, and to C of the species; its sort is unchecked against measurements", "r²SCAN": -0.25, "RPBE": -0.27, "PBEsol": -0.27}, {"member": "bare Ru(0001)", "note": "3d5/2 of surface Ru bonded to 9 Ru, and to C of the species; its sort is unchecked against measurements", "r²SCAN": -0.24, "RPBE": -0.24, "PBEsol": -0.23}, {"member": "bare Rh(111)", "note": "3d5/2 of surface Rh bonded to 9 Rh, and to C of the species; its sort is unchecked against measurements", "r²SCAN": 0.06, "RPBE": -0.01, "PBEsol": -0.04}, {"member": "bare Ir(111)", "note": "4f7/2 of surface Ir bonded to 9 Ir, and to C of the species; its sort is unchecked against measurements", "r²SCAN": -0.22, "RPBE": -0.23, "PBEsol": -0.24}], "agreement": {"margin": 0.1, "all methods": {"on_each_member's_sign": {"agree": 4, "disagree": 0, "too_close_to_tell": 1}, "on_each_pair's_order": {"agree": 6, "disagree": 0, "too_close_to_tell": 4}}, "RPBE against r²SCAN": {"on_each_member's_sign": {"agree": 4, "disagree": 0, "too_close_to_tell": 1}, "on_each_pair's_order": {"agree": 6, "disagree": 0, "too_close_to_tell": 4}, "mean_difference": -0.02, "mean_absolute_difference_as_percent_of_the_mean_size": 10.9, "mean_absolute_difference_in_changes_between_members_as_percent_of_their_mean_size": 14.5}, "PBEsol against r²SCAN": {"on_each_member's_sign": {"agree": 4, "disagree": 0, "too_close_to_tell": 1}, "on_each_pair's_order": {"agree": 6, "disagree": 0, "too_close_to_tell": 4}, "mean_difference": -0.022, "mean_absolute_difference_as_percent_of_the_mean_size": 18.5, "mean_absolute_difference_in_changes_between_members_as_percent_of_their_mean_size": 24.5}}}]}